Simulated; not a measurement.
{"formula": "Cs2Ni3Se4", "space_group": "Fmmm", "property": "Seebeck coefficient against doping and temperature", "of": {"carriers": "electrons"}, "method": {"name": "Boltzmann equation at a constant relaxation time, on HSE06's bands with spin–orbit coupling, as our own script fitted them to its levels and r²SCAN's", "program": "The DFT code and BoltzTraP2 26.3.1", "known_error": "In our tests on 16 doped crystals with gaps under 1 eV in r²SCAN, it missed 66 measured coefficients by 20 μV/K in the median, and nine in ten by under 70."}, "notes": ["BoltzTraP2 interpolated the bands from 427 k-points that symmetry leaves distinct, and misses further points near the edges by about 1 meV.", "Each mass is that of one parabolic band with as many electrons and the same conductivity or Seebeck coefficient.", "The values without an axis are for grains of all orientations side by side.", "While one sign of carrier conducts, the coefficient depends on how the relaxation time changes with energy, and not on its length. The second set of values has scattering in proportion to the density of states, which in doped crystals missed measurements by more, nearly always falling short, and sometimes had the wrong sign.", "The highest power factor is sought among the dopings of 10¹⁷ to 10²¹ per cm³ that give the coefficient the carriers' own sign, and leave the Fermi level within 0.5 eV of the gap.", "Doping only moves the Fermi level in the static crystal's bands, which is crude at 10²¹ per cm³. Phonon drag and polarons are left out, and whether the crystal can be so doped or so heated isn't calculated."], "caution": "Some of these results are doubtful; see the notes after them.", "values": {"net_doping_per_cm3": [1e+18, 1e+19, 1e+20, 1e+21], "seebeck_coefficient_microvolt_per_K": {"300 K": [-608, -411, -231, -90], "600 K": [-715, -517, -321, -136], "900 K": [-753, -555, -357, -161]}, "seebeck_coefficient_with_scattering_by_density_of_states_microvolt_per_K": {"300 K": [-507, -311, -134, -62], "600 K": [-634, -436, -246, -98], "900 K": [-697, -499, -304, -126]}, "seebeck_coefficient_by_axis_microvolt_per_K": {"a": {"300 K": [-592, -395, -213, -79], "600 K": [-699, -501, -306, -127], "900 K": [-742, -544, -346, -154]}, "b": {"300 K": [-641, -445, -266, -103], "600 K": [-741, -542, -345, -150], "900 K": [-771, -572, -374, -174]}, "c": {"300 K": [-619, -423, -243, -94], "600 K": [-718, -520, -323, -130], "900 K": [-748, -550, -351, -151]}}, "conductivity_over_relaxation_time_1e18_per_ohm_m_s": {"300 K": [0.029, 0.29, 2.8, 24], "600 K": [0.025, 0.25, 2.4, 22], "900 K": [0.021, 0.21, 2.1, 19]}, "conductivity_over_relaxation_time_by_axis_1e18_per_ohm_m_s": {"a": {"300 K": [0.053, 0.53, 5.0, 35], "600 K": [0.039, 0.39, 3.8, 31], "900 K": [0.031, 0.31, 3.0, 26]}, "b": {"300 K": [0.021, 0.21, 2.1, 25], "600 K": [0.023, 0.23, 2.3, 23], "900 K": [0.021, 0.21, 2.1, 20]}, "c": {"300 K": [0.014, 0.14, 1.4, 13], "600 K": [0.012, 0.12, 1.2, 11], "900 K": [0.01, 0.1, 1.0, 9.3]}}, "undoped_seebeck_coefficient_microvolt_per_K": {"900 K": 117}, "undoped_seebeck_coefficient_with_scattering_by_density_of_states_microvolt_per_K": {"900 K": 383}, "undoped_seebeck_coefficient_by_axis_microvolt_per_K": {"a": {"900 K": 116}, "b": {"900 K": 354}, "c": {"900 K": -1227}}, "undoped_conductivity_over_relaxation_time_1e18_per_ohm_m_s": {"900 K": 0.0001}, "undoped_conductivity_over_relaxation_time_by_axis_1e18_per_ohm_m_s": {"a": {"900 K": 0.00015}, "b": {"900 K": 0.00013}, "c": {"900 K": 2.3e-05}}, "undoped_carriers_of_each_sign_per_cm3": {"900 K": 2200000000000000.0}, "fermi_level_above_the_conduction_band_bottom_eV": {"300 K": [-0.11, -0.05, 0.02, 0.12], "600 K": [-0.29, -0.17, -0.05, 0.1], "900 K": [-0.5, -0.32, -0.14, 0.07]}, "conductivity_mass_in_electron_masses": {"300 K": [0.96, 0.96, 1.0, 1.2], "600 K": [1.1, 1.1, 1.2, 1.3], "900 K": [1.3, 1.4, 1.4, 1.5]}, "seebeck_mass_in_electron_masses": {"300 K": [2.4, 2.4, 2.7, 3.2], "600 K": [2.8, 2.8, 2.8, 2.7], "900 K": [2.5, 2.5, 2.5, 2.3]}, "highest_power_factor_over_relaxation_time_1e10_W_per_m_K2_s": {"300 K": 23, "600 K": 42, "900 K": 49}, "doping_at_that_power_factor_per_cm3": {"300 K": 5e+20, "600 K": 7e+20, "900 K": 7e+20}, "seebeck_coefficient_at_that_power_factor_microvolt_per_K": {"300 K": -130, "600 K": -169, "900 K": -187}, "gap_of_these_bands_eV": 1.93}, "structure": {"cell": {"a": 6.156, "b": 10.51, "c": 14.463}, "sites": [["Cs", "8i", 0, 0, 0.34], ["Ni", "4a", 0, 0, 0], ["Ni", "8e", 0.25, 0.25, 0], ["Se", "16m", 0, 0.1676, 0.1046]], "relaxed_in": "r²SCAN+rVV10", "starting_structure": "a calculated one from the Materials Project"}, "ground_state": {"method": "r²SCAN+rVV10", "program": "dft", "energy_above_hull_meV_per_atom": 0, "magnetic_order": "none"}, "notes_on_the_results": {"notes": ["The bands are r²SCAN's, corrected by a fit to HSE06's own levels at 50 k-points. Near the edges the fit misses a point that is left out of it by about 11 meV, on average.", "The bands have a gap of 1.93 eV, against a gap of 0.86 eV in r²SCAN with spin–orbit coupling.", "Within 0.3 eV of their bottom, the conduction bands have minima at a point near k = (0.36, 0, 1) (2 valleys) and at a point near k = (0.15, 0.6, 0.99) (2 valleys, 0.07 eV higher). Here k is in the reciprocal axes of the conventional cell. Valleys with a barrier of under 15 meV between them count as one.", "The undoped values hang on the gap, and the coefficient above all on the assumption that electrons and holes have the same relaxation time. At 900 K they hold only for a perfect crystal, since a real one's defects can outnumber so few carriers. At 900 K the coefficient can be tens of μV/K off, since the sums count no state over 18 kT from the Fermi level. At 300 and 600 K the gap is too wide for the sums to give them.", "The remaining notes are on the crystal's structure and ground state.", "At its size, the gap in r²SCAN+rVV10 is typically 20 to 40% too narrow, by our tests, and can be under half the real one."]}, "run_times": {"this_property": ["r²SCAN single point, 2 runs (9 atoms): 7 s (45 k-points) and 13 s (192 k-points) on 4 vCPUs (AMD EPYC).", "r²SCAN single point with band energies (9 atoms, 5×5×5 k-mesh, bands at 122 k-points): 11 s on 16 vCPUs (AMD EPYC).", "r²SCAN single point with band energies, 2 runs (9 atoms, 5×5×5 k-mesh): 13 s (bands at 30 k-points) and 18 s (bands at 61 k-points) on 4 vCPUs (AMD EPYC).", "r²SCAN+SOC single point with band energies, 7 runs (9 atoms, 84 k-points): from 13 s (bands at 8 k-points) to 64 s (bands at 107 k-points) on 16 vCPUs (Intel Xeon), summing to 4.7 min.", "Gaussian-process model of a hybrid's correction to the bands, 4 runs: 2 to 4 s each on 4 vCPUs, summing to 10 s.", "HSE06+SOC single point with band energies, 4 runs (9 atoms, 3×3×3 k-mesh, light settings): from 68 s (bands at 9 k-points) to 2.6 min (bands at 12 k-points) on 16 vCPUs, summing to 7.5 min.", "BoltzTraP2, band interpolation and Boltzmann transport (9 atoms, 8 bands, 427 irreducible k-points): 5 s on 4 vCPUs (Intel Xeon).", "BoltzTraP2, band interpolation and search for valleys (9 atoms, 8 bands, 427 irreducible k-points): 2 s on 4 vCPUs (Intel Xeon).", "Together these used 3.4 vCPU-hours."]}}